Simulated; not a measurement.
{"formula": "Co3NiSi8", "space_group": "Pm-3m", "property": "dilute substitutional solute", "of": {"solute": "Se"}, "method": {"name": "r²SCAN supercell, relaxed in a fixed cell and corrected for its strain", "program": "dft", "known_error": "In pure non-magnetic metals, plain r²SCAN missed 22 measured heats of solution by 0.13 eV on average and up to 0.5, 32 changes of volume by 0.6 Å³ and up to 3.8, with transition metals' the worst, and 18 bindings with a vacancy by 0.07 eV and up to 0.2, and all three heats at saturation were 0.3 to 0.7 eV too high; no compound was checked."}, "notes": ["One atom of Se took the place of one of Si or Ni or Co in a supercell of 96 atoms that repeats every 10.6 Å, and the atoms were relaxed in the fixed cell. Each of three unlike sites was calculated.", "No site between the atoms was calculated. Each relaxation kept its starting symmetry, so a lower form with less would have been missed. Zero-point motion and the entropy of vibrations are left out."], "values": {"replaces": "Si", "heat_of_solution_from_its_element_eV": 1.34, "chemical_potential_of_the_replaced_atom_for_that_heat_from_its_element_eV": -0.3, "heat_of_solution_at_saturation_eV": 1.96, "change_of_volume_Å3_per_solute_atom": 5.2, "strongest_binding_with_a_neighbouring_vacancy_eV": 0.67, "that_vacancy_is_of": "Si"}, "structure": {"cell": {"a": 5.324}, "sites": [["Co", "3c", 0, 0.5, 0.5], ["Ni", "1a", 0, 0, 0], ["Si", "8g", 0.2521, 0.2521, 0.2521]], "relaxed_in": "r²SCAN", "starting_structure": "an ordered model of a disordered alloy, made by putting other elements into a structure from the Materials Project or the Crystallography Open Database and relaxing it with the learned potential PET-OMat"}, "ground_state": {"method": "r²SCAN", "program": "dft", "energy_above_hull_meV_per_atom": 0, "magnetic_order": "none"}, "notes_on_the_results": {"notes": ["Its heat of solution on Si is 1.34 eV, counted from trigonal Se (space group P3_121). That is for the growth of the host that favours the solute most, with a chemical potential, counted from the element at 0 K, of −0.30 eV for Si, in equilibrium with solid CoNiSi₄ from the Materials Project and solid CoSi from the Materials Project. It would be 1.98 eV on Ni and 2.60 eV on Co, in the growth that favours each. So those differences aren't site preferences. In a growth in which the host is poorest in Si, the Se prefers the site of Si to that of Ni by 1.42 eV. In a growth in which the host is poorest in Ni, the Se prefers the site of Si to that of Ni by 0.34 eV. In a growth in which the host is poorest in Co, the Se prefers the site of Si to that of Ni by 0.51 eV. At saturation the heat on Si is 1.96 eV, with chemical potentials, counted from the elements at 0 K, of −0.62 eV for Se and −0.30 eV for Si, in equilibrium with solid CoNiSi₄ from the Materials Project, solid SiSe₂ from the Materials Project and solid CoSi from the Materials Project. The higher that is, the less dissolves.", "Relaxing moves the nearest atoms: 3 Co by 0.01 Å inwards on average; 1 Ni by 0.02 Å outwards; 6 Si by 0.10 Å outwards on average. By the cell's stress and the host's bulk modulus, each atom of Se would swell the crystal by 5.2 Å³, or 42% of a mean atom's volume. No moment was put on the solute.", "Its binding energy with a vacancy of Si at 2.68 Å is 0.67 eV, so they attract. There the Se, which is on Si, moves 0.10 Å towards the empty site. With other neighbours it is 0.61 eV for Si at 2.64 Å, 0.42 eV for Ni at 2.32 Å and 0.35 eV for Co at 2.30 Å. Each is counted from the solute and the vacancy in cells of their own, with every cell corrected for its strain. A lone vacancy takes 1.78 eV on Co, 1.78 eV on Ni and 2.08 eV on Si, in the growth for which the heat of solution is given."]}, "run_times": {"this_property": ["Choice of a supercell: 3 s on 16 vCPUs (AMD EPYC).", "r²SCAN single point, 3 runs (12 atoms, 1,024 k-points): 12 to 16 s each on 4 vCPUs (AMD EPYC), summing to 41 s.", "r²SCAN single point, 20 runs: from 40 s (96 atoms, 3×3×3 k-mesh, spin-polarised) to 5.9 min (95 atoms, 128 k-points) on 16 vCPUs, summing to 53 min.", "r²SCAN relaxation in a fixed cell, 20 runs (3×3×3 k-mesh): from 26 s (96 atoms, 4 steps) to 2.6 min (95 atoms, 6 steps) on 16 vCPUs (AMD EPYC), summing to 27 min.", "Together these used 22 vCPU-hours.", "Its runs, timed or not, include those on the perfect crystal, but not any shared ones behind its elements' energies and its competing phases."]}}